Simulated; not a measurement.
{"formula": "Mg2Pd5Ag", "space_group": "Pbam", "property": "optical response and colour of a metal", "method": {"name": "r²SCAN", "program": "dft", "known_error": "In our tests on 21 metals, its reflectance near 633 nm missed the measured one by 4 percentage points in the median, but by 19 to 28 in copper, TiN and AuAl₂, and in an earlier test by 38 in VN."}, "notes": ["The spectrum is that of independent particles, without local fields or spin–orbit coupling. The free electrons' damping isn't calculated, but taken as 0.1 eV. The transitions between bands are smeared by 0.1 eV, and their lifetimes, which would smooth peaks and dips, are left out.", "A reflectance is a flat surface's at normal incidence, and the colour is that of its mirror reflection in daylight. They and ε are means over polarisations. The film is free-standing and has that mean ε, and the sunlight is AM1.5G. The sphere is far smaller than the wavelength, and a value for a range is a mean over photon energy.", "The lowest plasmon is taken as the first energy at which ε₁ rises through zero with an ε₂ under 2, or under 5 if that zero is sharp."], "values": {"unscreened_plasma_energy_of_free_electrons_eV": 4.98, "least_unscreened_plasma_energy_over_polarisations_eV": 4.91, "polarisation_of_plasmon_and_onset": "none, as they are those of the mean ε", "lowest_plasmon_eV": null, "interband_onset_eV": null, "reflectance_percent": {"450 nm": 57, "550 nm": 55, "633 nm": 56, "650 nm": 56}, "permittivity_at_633_nm": {"ε1": -4.1, "ε2": 17}, "interband_ε2": {"0.5 eV": 63, "0.75 eV": 32, "1 eV": 20, "1.25 eV": 14, "1.5 eV": 15, "2 eV": 17, "3 eV": 11, "5 eV": 4.3}, "plasmonic_quality_−ε1/ε2_at_633_nm": 0.24, "colour_CIELAB": {"L*": 79, "a*": 2, "b*": -2, "C*": 3}, "sunlight_absorbed_by_an_opaque_piece_percent": 36, "daylight_through_a_10_nm_film_percent": 27, "width_of_hyperbolic_range_eV": 0.0, "absorption_of_a_small_sphere_in_water_um2_per_um3": {"400 to 700 nm": 19, "700 to 1350 nm": 6.8}, "mean_interband_ε2_from_800_to_2500_nm": 25}, "structure": {"cell": {"a": 5.581, "b": 11.161, "c": 3.987}, "sites": [["Mg", "4g", 0.2322, 0.1302, 0], ["Pd", "2b", 0, 0, 0.5], ["Pd", "4g", 0.2404, 0.3765, 0], ["Pd", "4h", 0.0157, 0.7499, 0.5], ["Ag", "2d", 0, 0.5, 0.5]], "relaxed_in": "r²SCAN", "starting_structure": "a calculated one from the Alexandria database"}, "ground_state": {"method": "r²SCAN", "program": "dft", "energy_above_hull_meV_per_atom": 20, "magnetic_order": "none"}, "notes_on_the_results": {"notes": ["The free electrons' plasma energy is 4.98 eV (4.9 along a, 5.1 along b and 4.9 along c). The mean ε₁ first rises through zero at 7.07 eV, but with an ε₂ of 2.4 that is too damped to count as a plasmon. With such a loss a zero counts only if its width is under a fifth of its energy, and this one's width is 5.42 eV. The mean ε has no plasmon up to 24 eV.", "Up to 8 eV, the mean ε₂ of the transitions between bands has a local peak of 17 at 1.9 eV. It is already over 1 at 0.3 eV, the lowest energy that is looked at, so no onset is given.", "The absorption of a small sphere of it in water has no strong, clear peak between 0.5 and 5 eV, but rises to 110 μm² per μm³ by 5 eV. The sphere's plasmon needs ε₁ near −3.5 and a small ε₂.", "From 6.99 eV to 7.13 eV, ε₁ is negative for one polarisation and positive for another. But to count as hyperbolic it has to be larger in size than ε₂ in both, and no such range is 0.05 eV wide. Within that stretch it comes nearest at 7.06 eV, where ε is −0.07 + 2.4i along a, −0.04 + 2.4i along b and 0.08 + 2.4i along c."]}, "run_times": {"this_property": ["r²SCAN single point with independent-particle optics (16 atoms, 240 k-points, 120-point k-mesh for the optics, 257 bands, k·p interpolation between the k-points): 5.9 min on 4 vCPUs (Intel Xeon)."]}}